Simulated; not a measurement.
{"formula": "BaF2", "space_group": "Fm-3m", "property": "the optical frequencies, with the atoms that move in each", "method": {"name": "lattice dynamics at Γ, starting from the crystal as relaxed in LAK", "program": "VASP 6.6.1", "run_in": "LAK", "as_run": ["VASP calculated the vibrations at Γ from displacements in LAK, for the relaxed crystal."], "in_general": "The harmonic frequencies at the zone centre of the primitive cell are calculated in the ground state's own method and magnetic order, for a metal or an insulator. They leave out the longitudinal shift, anharmonicity and the rest of the zone, so they can't show that a crystal is stable. Against 15 or more crystals' measurements, r²SCAN's and HSE06's highest frequency was typically 2 or 3% off, more if soft. Our DFT code gives the force constants, or VASP the forces on displaced atoms, from which our own scripts take them. The scripts impose the crystal's symmetry and the acoustic sum rule, and find the modes."}, "notes": ["VASP calculated the vibrations at Γ from displacements in LAK, for the relaxed crystal."], "structure": {"cell": {"a": 6.226}, "sites": [["Ba", "4a", 0, 0, 0], ["F", "8c", 0.25, 0.25, 0.25]], "relaxed_in": "LAK", "starting_structure": "a measured one from the Crystallography Open Database"}, "values": {"lowest_optical_vibration_at_Γ_in_cm⁻¹": 193, "highest_vibration_at_Γ_without_the_longitudinal_shift_in_cm⁻¹": 250}, "notes_on_the_results": {"notes": ["Optical vibrations at Γ in cm⁻¹, each with the element that has the largest share of its kinetic energy: 193 (×3, 78% F), 250 (×3, 100% F). In a polar crystal these are the transverse frequencies.", "Each element's frequency in cm⁻¹, if one of its atoms moved in every primitive cell, all in step, with the other atoms held, as a root mean square over sites and directions: Ba 90 and F 214. The root mean square of all the frequencies at Γ, with the three acoustic ones as zero, is 182 cm⁻¹."]}, "run_times": {"this_calculation": ["VASP, LAK forces in one displaced cell for Γ phonons, 2 runs (3 atoms, 5×5×5 k-mesh): 20 s to 2.6 min each on 16 vCPUs (AMD EPYC)."]}}